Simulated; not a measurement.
{"formula": "SrAg3Au", "space_group": "I4mm", "property": "optical response and colour of a metal", "method": {"name": "r²SCAN", "program": "dft", "known_error": "In our tests on 21 metals, its reflectance near 633 nm missed the measured one by 4 percentage points in the median, but by 19 to 28 in copper, TiN and AuAl₂, and in an earlier test by 38 in VN."}, "notes": ["The spectrum is that of independent particles, without local fields or spin–orbit coupling. The free electrons' damping isn't calculated, but taken as 0.1 eV. The transitions between bands are smeared by 0.1 eV, and their lifetimes, which would smooth peaks and dips, are left out.", "A reflectance is a flat surface's at normal incidence, and the colour is that of its mirror reflection in daylight. They and ε are means over polarisations. The film is free-standing and has that mean ε, and the sunlight is AM1.5G. The sphere is far smaller than the wavelength, and a value for a range is a mean over photon energy. The dip is the lowest clear local minimum from 390 to 750 nm, and its place is only rough.", "r²SCAN puts the filled d bands of Ag and Au too high, so any transitions from them begin too low, in a true metal by some tenths of an eV.", "The lowest plasmon is taken as the first energy at which ε₁ rises through zero with an ε₂ under 2, or under 5 if that zero is sharp. The strongest peak of energy loss can lie far higher."], "values": {"unscreened_plasma_energy_of_free_electrons_eV": 5.25, "least_unscreened_plasma_energy_over_polarisations_eV": 4.87, "polarisation_of_plasmon_and_onset": "along c", "lowest_plasmon_eV": 7.58, "interband_onset_eV": null, "reflectance_percent": {"450 nm": 61, "550 nm": 71, "633 nm": 66, "650 nm": 64}, "permittivity_at_633_nm": {"ε1": -8.0, "ε2": 14}, "dip_in_reflectance": {"wavelength_nm": 700, "reflectance_percent": 60}, "interband_ε2": {"0.5 eV": 72, "0.75 eV": 51, "1 eV": 22, "1.25 eV": 15, "1.5 eV": 9.9, "2 eV": 13, "3 eV": 3.4, "5 eV": 4.1}, "plasmonic_quality_−ε1/ε2_at_633_nm": 0.57, "colour_CIELAB": {"L*": 87, "a*": -5, "b*": 8, "C*": 9}, "sunlight_absorbed_by_an_opaque_piece_percent": 30, "daylight_through_a_10_nm_film_percent": 39, "width_of_hyperbolic_range_eV": 0.0, "absorption_of_a_small_sphere_in_water_um2_per_um3": {"400 to 700 nm": 41, "700 to 1350 nm": 6.4}, "mean_interband_ε2_from_800_to_2500_nm": 31}, "structure": {"cell": {"a": 4.241, "c": 12.711}, "sites": [["Sr", "2a", 0, 0, 0], ["Ag", "2a", 0, 0, 0.3828], ["Ag", "4b", 0, 0.5, 0.2417], ["Au", "2a", 0, 0, 0.5955]], "relaxed_in": "r²SCAN", "starting_structure": "a calculated one from the Alexandria database"}, "ground_state": {"method": "r²SCAN", "program": "dft", "energy_above_hull_meV_per_atom": 60, "magnetic_order": "none"}, "notes_on_the_results": {"notes": ["The free electrons' plasma energy is 5.25 eV (4.9 across c and 5.9 along c). The plasmon is given for light polarised along c, where the crystal conducts best. That polarisation's ε₁ first rises through zero at 3.63 eV, but with an ε₂ of 2.7 that is too damped to count as a plasmon. With such a loss a zero counts only if its width is under a fifth of its energy, and this one's width is 2.52 eV. The lowest zero that is sharp, or has little loss, is the plasmon at 7.58 eV. By axis, the lowest plasmons are: 7.72 eV (a zero at 3.49 eV is too damped) across c and 7.58 eV (a zero at 3.63 eV is too damped) along c.", "Up to 8 eV, the mean ε₂ of the transitions between bands has local peaks of 72 at 0.5 eV, 14 at 2.0 eV and 4.9 at 3.9 eV. For light polarised along c, the ε₂ of the transitions between bands is already over 1 at 0.3 eV, the lowest energy that is looked at, so no onset is given. A clear window, in which it stays under 1 just above the plasmon, is looked for only where the plasmon lies under 5 eV.", "At 633 nm, by axis, ε is −5.0 + 18i across c and −14 + 6.9i along c. Depending on the polarisation, it reflects 58% across c and 81% along c, a contrast of 23 points.", "Between 0.5 and 5 eV, a small sphere of it in water absorbs with its most prominent peak at 2.99 eV, where its cross-section for each volume is 96 μm² per μm³ and ε is −3.5 + 2.2i for the polarisation that absorbs most. The sphere's plasmon needs ε₁ near −3.5 and a small ε₂.", "From 3.87 eV to 5.68 eV, ε₁ is negative for one polarisation and positive for another, and that is the widest of several such stretches. But to count as hyperbolic it has to be larger in size than ε₂ in both, and no such range is 0.05 eV wide. Within that stretch it comes nearest at 4.24 eV, where ε is −0.73 + 4.8i across c and 0.74 + 3.9i along c."]}, "run_times": {"this_property": ["r²SCAN single point with independent-particle optics (5 atoms, 512 k-points, 82 bands, k·p interpolation between the k-points): 68 s on 4 vCPUs (AMD EPYC)."]}}